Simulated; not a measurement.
{"formula": "La2Ir4GeSb3", "space_group": "P-4m2", "property": "Mössbauer parameters", "of": {"nucleus": "193Ir"}, "method": {"name": "r²SCAN", "program": "dft", "known_error": "These runs use's own PAW data, which differ from the ground state's."}, "notes": ["Spin–orbit coupling is left out, which can move the gradients at and beside Ir and Sb. In our tests it moved some heavy elements' by next to nothing, and Bi's in Bi₂Se₃ by over half."], "structure": {"cell": {"a": 4.446, "c": 10.63}, "sites": [["La", "2g", 0, 0.5, 0.2586], ["Ir", "1a", 0, 0, 0], ["Ir", "1b", 0.5, 0.5, 0], ["Ir", "2g", 0, 0.5, 0.6191], ["Ge", "1c", 0.5, 0.5, 0.5], ["Sb", "1d", 0, 0, 0.5], ["Sb", "2g", 0, 0.5, 0.8621]], "relaxed_in": "r²SCAN", "starting_structure": "a calculated one from the Alexandria database"}, "values": {"sites": {"Ir1": {"isomer_shift_mm_per_s": -1.29, "quadrupole_splitting_mm_per_s": -2.62, "Vzz_1e21_V_per_m2": -17.0, "asymmetry": 0, "Vzz_axis": "along c"}, "Ir2": {"isomer_shift_mm_per_s": -1.29, "quadrupole_splitting_mm_per_s": -2.66, "Vzz_1e21_V_per_m2": -17.2, "asymmetry": 0, "Vzz_axis": "along c"}, "Ir3": {"isomer_shift_mm_per_s": 0.12, "quadrupole_splitting_mm_per_s": 0.51, "Vzz_1e21_V_per_m2": 3.04, "asymmetry": 0.71, "Vzz_axis": "at right angles to c"}}, "mean_isomer_shift_mm_per_s": -0.59}, "ground_state": {"method": "r²SCAN", "program": "dft", "energy_above_hull_meV_per_atom": 27, "magnetic_order": "none"}, "notes_on_the_results": {"notes": ["The parameters are for atoms at rest. Velocities are for the γ ray of 73 keV. The splitting has the sign of eQVzz, for the ground level's tabulated quadrupole moment Q of +751 mb (Stone, IAEA, INDC(NDS)-0833, 2021). A site's number counts its element's sites in the structure's order.", "By Löwdin's projections in the DFT code, Ir1's d orbitals hold 8.19 electrons, and dxy + dx²−y² − (dxz + dyz)/2 − dz² is −0.15, with z along the axis of Vzz; Ir2's d orbitals hold 8.19 electrons, and dxy + dx²−y² − (dxz + dyz)/2 − dz² is −0.16, with z along the axis of Vzz; Ir3's d orbitals hold 8.20 electrons, and dxy + dx²−y² − (dxz + dyz)/2 − dz² is +0.06, with z along the axis of Vzz. These counts move charge from anions to cations, so they compare only between sites with like neighbours, and to about 0.03 electron. A positive imbalance makes Vzz more positive, but uneven p orbitals, which aren't counted, often outweigh it.", "The isomer shift is against Ir metal, from the density at the nucleus by a straight line that is fitted to the measured shifts of 7 sites. So few sites make the known error itself unsure, and five of them are complex ions, which we calculated in salts of our own choice."]}, "run_times": {"this_property": ["r²SCAN single point with electric field gradients (10 atoms, 1,960 k-points): 3.7 min on 4 vCPUs (Intel Xeon).", "r²SCAN single point with electric field gradients on a coarser k-mesh as a check (10 atoms, 864 k-points): 58 s on 4 vCPUs (Intel Xeon).", "r²SCAN single point (10 atoms, 432 k-points): 47 s on 4 vCPUs (AMD EPYC).", "Together these used 22 vCPU-minutes."]}}